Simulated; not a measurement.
{"title": "the first reaction of F₂ near the Si–N back bond of (*N)₃SiF, on amorphous Si₃N₄ with 4.3 F and 4.3 NH per nm², at site 1", "sort": "an etchant's first reaction at a bond", "process": "chemical etching, by neutral molecules or atoms in a vacuum, with no ions, light or solvent", "equation": "the surface + F₂(g) → F (on a further H87) + F (on a further N72), with the surface's N68–H87 parted, which frees HF", "notation": "A star marks an atom that is bound to the rest of the solid, a dot a dangling bond, and (g) one molecule or atom in the gas.", "surface": "amorphous Si₃N₄ with 4.3 F and 4.3 NH per nm². The values are those of this slab's site 1 alone, and a glass's other sites can differ widely, even with the same formula.", "molecules": ["F₂, fluorine"], "method": {"slab": "The slab was cut from a glass that learned NEP potentials quenched from the melt, and that r²SCAN+rVV10 relaxed to zero stress. Its lower part is held, and the cut bonds there are capped with H. The learned PET-MAD-S 1.6 annealed both the glass and the slab's top, and r²SCAN+rVV10 then chose among several forms. For this record DFT relaxed all but the 39 held atoms of the slab's 95 (Si₃₁N₄₁H₁₈F₅), in a periodic cell of 10.73 by 10.87 Å at 87° (1.16 nm²) that is 25 Å high. The cell's sides and the held atoms' places were set beforehand, with our DFT code, another plane-wave PAW code.", "dft": "Plane-wave PAW DFT in VASP 6.6.1, with a cutoff of 500 eV, the Γ point alone, Gaussian smearing of 0.01 eV and a dipole correction. Each gas is one molecule in a box, at the same cutoff. The PAW datasets are VASP's F_GW_new, H_GW, N_GW_new and Si, whose projectors are applied in real space on slabs. Structures were converged on r²SCAN+rVV10's own forces, to 0.03 eV/Å unless a doubt says otherwise, by our optimiser, in which a learned potential only chooses the next point. Each energy is then a single point from a fresh start, with its total moment held at a whole number. Where a closed shell on a slab had orbitals that polarise easily, or a narrow gap, a start with opposed moments was tried too, and a triplet if that won, if the gap was narrow or, in r²SCAN+rVV10, if one atom had filled and empty levels close together. A molecule with a small gap was tried at other total moments. Other methods began from r²SCAN+rVV10's moments, and on a slab kept an open shell's total. The lowest state is given, and that search can miss a lower one. The values in HSE06-D3(BJ), rev-vdW-DF2 and RPBE are such single points on r²SCAN+rVV10's structures, and not those methods' own minima or saddles. RPBE has no dispersion term, so can put a state that dispersion binds, as it does a large adsorbed molecule, far too high. Short launches in RPBE start each run, seed its spins, and print the charges of r²SCAN+rVV10's orbitals, which they then hold still. Their energies and forces, of which VASP can warn, aren't used. HSE06's exact exchange is on VASP's coarser grid (PRECFOCK = Fast), which by an estimate puts about 1% of such cases off by 0.02 to 0.05 eV, or over 10% of a small value.", "search": "Paths were searched with the potential PET-MAD (PET-MAD-S 1.6, learned from r²SCAN without spin), with D3(BJ) added. From 7 choices of reacting atoms it relaxed 137 poses with the bonds half made, tried to climb from 26 of them to saddles, and drove the bonds from 10 other starts, and found 9 paths, repeats included. The choices were of these sorts: end on; side on. One of the lowest paths was then tried in DFT. A lower path, or another reaction altogether, may exist. Any barrier between the gas and the path's start wasn't searched for in DFT. Beside those counts, a second search from 40 new starts, with another learned potential, offered DFT no further path. Paths that begin after some other reaction were refused.", "zero_point_terms": "They are harmonic, from the vibrations of 6 atoms at and around the reacting bonds, with all the others held. DFT's are from central differences of 0.03 Å, which soften the turning of an X–H, so that a free H₂'s or HF's reads up to about 200i cm⁻¹. "}, "known_errors": ["Where 17 saddles from the same search were set against experiments, mostly for small molecules on silicon and metals, r²SCAN+rVV10's energy from the gas was off by 0.38 eV on average (70% of their mean size), and too low in 16. Against seven measured activation energies of eliminations from silanes, halodisilanes and germanes in the gas, r²SCAN+rVV10 with zero-point terms was off by 0.18 eV on average (8%), and missed our mark on the changes between like reactions (0.28 eV off, or about 100% of their mean size). On those molecules ωB97M-V (7%) and CCSD(T) (5%) met our marks. The highest step of one atom's removal didn't predict the measured activation energies of eight whole etches of Si and SiO₂, and missed our mark. Three of those, all by halogens or their atoms, had a stage for which no path to a stable product was found, and the other five were off by 0.8 eV on average (about 80%). These checks, and any counts of repeated searches, are from calculations in our DFT code, another code. The quickest 26 of 28 steps that were searched afresh in both codes had the same sort of outcome, though in one a search found only a part of the path. Their r²SCAN+rVV10 barriers and other energies differed by a mean 0.018 eV (under 2%), and by at most 0.05 eV but for two reaction energies (0.13 and 0.28 eV), whose searches probably found different products. The other 2 weren't compared.", "In a random 44 steps with a whole barrier, a harder search from another seed moved that by a mean 0.04 eV (3%), and lowered no highest saddle by over 0.05 eV, but in two it found only a barrier 0.3 or 0.5 eV (5 or 48%) higher. Of eight with a partial or stray path, it lowered one by 1.05 eV (75% of those barriers' mean). Of 11 with no barrier, it gave a saddle in one. ", "Energies are electronic ones, extrapolated to no smearing, with no zero-point, thermal or entropy terms and no spin–orbit coupling. They hold for this slab and coverage, and the slab's size wasn't varied for this case.", "Only this bond was searched, so the etchant may react more easily at another. "], "doubts": ["This is one patch of 1.2 nm² of one glass, whose sites differ from each other and from other patches'. Its top has tetrahedra that share an edge, which may be unusually reactive.", "Some of these results are doubtful; see the notes after them."], "reacting_bonds": {"mechanism_searched": "A search for the cleavage of just this bond found no path from the whole etchant and surface. So this one asked only for one F–F bond's parting beside it, and the equation tells what followed.", "how_the_search_began": "end on", "bonds_to_break": ["F96–F97"], "pairs_that_the_search_drew_together": ["N70–F96"]}, "outcome": "No barrier was found along this path. DFT followed it downhill to the reacted state. It starts 0.09 eV below the reactants apart, with the gas's nearest atom 3.1 Å from one of the surface's. The gas can also stay whole, as the adsorbed complex, and the barrier from that is unknown.", "values": [{"quantity": "barrier from the path's start to its end", "definition": "No saddle was found, in r²SCAN+rVV10. The other methods didn't test that.", "eV": {"r²SCAN+rVV10": 0.0}}, {"quantity": "adsorption energy", "definition": "The energy of the adsorbed complex less that of the reactants apart. It's negative where the gas binds, before it reacts. Only places near the reacting sites were searched.", "eV": {"r²SCAN+rVV10": -0.31, "HSE06-D3(BJ)": 0.11, "rev-vdW-DF2": -0.37, "RPBE": -0.01}}, {"quantity": "reaction energy", "definition": "The energy of the path's end less that of the reactants apart. It's negative where the step releases energy. The product is the minimum in which this path ends, and may not be the lowest.", "eV": {"r²SCAN+rVV10": -2.04, "HSE06-D3(BJ)": -1.95, "rev-vdW-DF2": -1.97, "RPBE": -1.42}}], "states": {"about": "All of these are r²SCAN+rVV10's, unless a key names another method. An atom's number is its place in the cell, and a bonded neighbour is any atom within about 1.3 times the sum of the covalent radii, which at a saddle can be a mere contact. Energies count from the surface before the step, with any arriving gas far away. A slab's gap and edges are those of the whole thin slab at its k-points, surface states and underside included, so they aren't the material's own. Where a molecule has no bound empty level, its LUMO is a state of its box. The dipole is the whole cell's, and is positive where its positive end is on top. Bader's charges are from VASP's smooth valence density, in basins that critic2 found, and in tests lay up to 0.23 e from those of our DFT code (about 6% of Si's, and 10% of H's). ", "in_order": [{"state": "the surface before the step", "is": "a minimum", "bonded_neighbours_Å": {"N70": "Si69 1.74, Si71 1.77, Si60 1.79"}, "bader_charges_e": {"N70": -2.29}, "gap_eV": {"r²SCAN+rVV10": 4.04, "HSE06-D3(BJ)": 4.97}, "band_edges_from_the_vacuum_eV": {"r²SCAN+rVV10": {"highest_filled": -6.24, "lowest_empty": -2.2}, "HSE06-D3(BJ)": {"highest_filled": -6.93, "lowest_empty": -1.96}}, "dipole_e_Å": -0.63}, {"state": "the arriving gas", "is": "a molecule of F₂", "lengths_Å": {"F96–F97": 1.4}, "bonded_neighbours_Å": {"F96": "F97 1.40", "F97": "F96 1.40"}, "bader_charges_e": {"F96": 0.0, "F97": 0.0}, "homo_lumo_gap_eV": {"r²SCAN+rVV10": 4.66, "HSE06-D3(BJ)": 7.13}}, {"state": "the adsorbed complex", "is": "a minimum off the path, the lowest that was found with the gas whole, which may lie at another site", "energy_eV": -0.31, "lengths_Å": {"F96–F97": 1.52, "F96–N66": 2.2, "F96–Si51": 2.84}, "bonded_neighbours_Å": {"Si51": "N54 1.67, N56 1.71, N35 1.73, N66 1.76", "N66": "Si71 1.75, Si63 1.76, Si51 1.76", "F96": "F97 1.52", "F97": "F96 1.52"}, "bader_charges_e": {"Si51": 3.1, "N66": -2.14, "F96": -0.12, "F97": -0.12, "sum over the atoms from the gas": -0.25}, "gap_eV": {"r²SCAN+rVV10": 1.24, "HSE06-D3(BJ)": 2.41}, "dipole_e_Å": -0.89}, {"state": "the path's start", "is": "no minimum, but the point from which DFT's free relaxation began, as the potential's search placed it", "energy_eV": -0.09, "lengths_Å": {"F96–F97": 1.4, "N70–F96": 3.33}}, {"state": "the path's end", "is": "a minimum", "energy_eV": -2.04, "lengths_Å": {"F96–F97": 4.46, "N70–F96": 4.21}, "bonded_neighbours_Å": {"N70": "Si69 1.72, Si71 1.76, Si60 1.82", "F96": "H87 1.03", "F97": "N72 1.42"}, "bader_charges_e": {"N70": -2.27, "F96": -0.8, "F97": -0.33, "sum over the atoms from the gas": -1.12}, "gap_eV": {"r²SCAN+rVV10": 3.69, "HSE06-D3(BJ)": 4.9}, "dipole_e_Å": -1.12, "other_bonds_since_the_reactants": "N72–F97 and H87–F96 formed, and N68–H87 parted"}]}, "structures": {"about": "Positions in Å of the reacting groups and the atoms that hold them, with the vacuum along +z. The minima and saddles are r²SCAN+rVV10's. The slab is periodic in its plane, so two bonded atoms may be printed a cell apart.", "the path's start": "Si60 4.37 10.71 12.27; Si69 2.13 9.36 12.86; N70 2.93 10.84 13.31; Si71 1.86 12.25 13.21; N72 0.86 8.79 13.88; H87 8.00 10.77 13.78; F96 14.01 10.91 16.62; F97 2.05 10.24 16.56", "the path's end": "Si60 4.42 10.73 12.30; Si69 2.25 9.44 12.60; N70 2.91 10.87 13.30; Si71 1.86 12.28 13.22; N72 0.93 8.70 13.82; H87 7.36 10.52 14.05; F96 6.77 10.05 14.76; F97 0.49 9.76 14.65"}, "notes_on_the_results": {"doubts": ["By the path's end, N68–H87 parted too. The search didn't ask for that, and the energies include it."]}, "run_times": ["search for the lowest product with the learned potential PET-MAD and D3(BJ), 2 runs (97 atoms): 334 to 339 s each on 16 vCPUs (AMD EPYC, Intel Xeon).", "search for the step's paths with the learned potential PET-MAD and D3(BJ), 2 runs (97 atoms): 4,367 to 7,681 s each on 16 vCPUs (AMD EPYC, Intel Xeon).", "starts for a second search with the learned potential PET-MAD and D3(BJ), 2 runs (97 atoms): 439 to 455 s each on 8 vCPUs (AMD EPYC).", "searches for saddles and their ends with a learned potential, and not DFT, 2 runs (97 atoms): 111 to 225 s each on one shared H100.", "r²SCAN+rVV10 relaxation in VASP, with the learned potential PET-MAD choosing the steps (95 atoms): 328 s on 16 vCPUs (AMD EPYC).", "r²SCAN+rVV10 single point in VASP, after a rough start in RPBE, 10 runs (95 to 97 atoms): 145 to 501 s each on 32 vCPUs (AMD EPYC, Intel Xeon).", "r²SCAN+rVV10 relaxation of a molecule in VASP, with the learned potential PET-MAD choosing the steps (2 atoms): 123 s on 8 vCPUs (AMD EPYC).", "r²SCAN+rVV10 single point of a molecule in VASP, after a rough start in RPBE (2 atoms): 95 s on 8 vCPUs (AMD EPYC).", "r²SCAN+rVV10 relaxation in VASP, with the learned potential PET-MAD choosing the steps, 7 runs (95 to 97 atoms): 179 to 524 s each on 32 vCPUs (AMD EPYC, Intel Xeon).", "rev-vdW-DF2 single point of a molecule in VASP, after a rough start in RPBE (2 atoms): 82 s on 8 vCPUs (AMD EPYC).", "RPBE single point of a molecule in VASP, after a rough start in RPBE (2 atoms): 48 s on 8 vCPUs (AMD EPYC).", "HSE06-D3(BJ) single point of a molecule in VASP, after a rough start in RPBE (2 atoms): 30 s on 8 vCPUs (AMD EPYC).", "rev-vdW-DF2 single point in VASP, after a rough start in RPBE, 5 runs (95 to 97 atoms): 123 to 402 s each on 16 vCPUs (AMD EPYC, Intel Xeon).", "RPBE single point in VASP, after a rough start in RPBE, 5 runs (95 to 97 atoms): 134 to 391 s each on 16 vCPUs (AMD EPYC, Intel Xeon).", "HSE06-D3(BJ) single point in VASP, after a rough start in RPBE, 5 runs (95 to 97 atoms): 196 to 936 s each on 32 vCPUs (AMD EPYC, Intel Xeon).", "r²SCAN+rVV10 force constants by finite differences in VASP, 5 runs (95 to 97 atoms): 611 to 2,447 s each on 32 vCPUs (AMD EPYC).", "r²SCAN+rVV10 force constants by finite differences in VASP (2 atoms): 323 s on 8 vCPUs (AMD EPYC).", "r²SCAN+rVV10 search for saddles and their ends in VASP, with the learned potential PET-MAD choosing the steps (97 atoms): 2,158 s on 32 vCPUs (AMD EPYC).", "search for open lines to the bond with the learned potential PET-MAD and D3(BJ) (97 atoms): 901 s on 16 vCPUs (AMD EPYC).", "search for an intact product with the learned potential PET-MAD and D3(BJ) (97 atoms): 692 s on 16 vCPUs (AMD EPYC)."]}